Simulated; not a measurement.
{"formula": "Al2SiO5", "space_group": "P-1", "property": "point defect", "of": {"defect": "interstitial Si"}, "method": {"name": "DD-RSH-CAM supercell at one k-point, with the atoms relaxed from where r²SCAN left them after a search in PBEsol, and corrected for its size, with r²SCAN's changes of energy in a larger supercell of 224 atoms", "program": "VASP 6.6.1, with our DFT code for the band gap and the permittivities, and pydefect 0.10.1 for the correction", "known_error": "This sort of defect wasn't checked systematically, but donors' levels deeper than 0.1 eV were 0.4 eV from measured ones on average, and anion vacancies' 0.2 eV; those tests had no larger supercell and no relaxation in the hybrid."}, "notes": ["Charges from +4 to −2 were calculated, in a supercell of 96 atoms whose images lie 9.6 Å apart. There, at one mean-value k-point, away from Γ, VASP relaxed 136 defect structures with PBEsol, and then, with r²SCAN, the best at each charge that the defect held. A relaxation stops, often at its first step in the second functional, once it is predicted to gain under 4 meV more in the first or 8 meV in the second, and that gain is counted. One that runs out of steps may have up to 50 meV left. The size correction (after Kumagai and Oba) uses a static permittivity of 7.7 to 8.3 by axis.", "Each charge's spin was chosen at a k-point that splits degenerate levels, and in PBEsol unless another came close there, so a higher one may be the true one. Only its likeliest places were calculated, so a lower one may have been missed. Only the nearest neighbours are listed, so longer bonds may be left out.", "In our tests on nine oxides of Zn, Cd or main-group metals, DD-RSH-CAM's gap was always wider than the measured one, by 0.7 eV on average. So this gap may be too wide, and levels may lie nearer one edge or both than is given.", "The remaining notes are on the crystal's structure and ground state.", "The gap in r²SCAN is typically 20 to 30% too narrow, by our tests."], "caution": "Some of these results are doubtful; see the notes after them.", "values": {"host_band_gap_eV": 9.99, "stable_charges": [4, 2, 0, -2], "transition_levels": [{"charges": "+4/+2", "above_valence_band_eV": 5.48, "below_conduction_band_eV": 4.51}, {"charges": "+2/0", "above_valence_band_eV": 6.63, "below_conduction_band_eV": 3.36}, {"charges": "0/-2", "above_valence_band_eV": 7.92, "below_conduction_band_eV": 2.07}]}, "structure": {"cell": {"a": 5.572, "b": 7.126, "c": 7.851, "alpha": 74, "beta": 89.98, "gamma": 78.88}, "sites": [["Al", "2i", 0.042, 0.3246, 0.296], ["Al", "2i", 0.1405, 0.9004, 0.3864], ["Al", "2i", 0.3357, 0.1115, 0.083], ["Al", "2i", 0.4504, 0.7028, 0.6988], ["Si", "2i", 0.2065, 0.7037, 0.065], ["Si", "2i", 0.3106, 0.2912, 0.6684], ["O", "2i", 0.0344, 0.2911, 0.0533], ["O", "2i", 0.0711, 0.2823, 0.5547], ["O", "2i", 0.1392, 0.8785, 0.6307], ["O", "2i", 0.1669, 0.8914, 0.1524], ["O", "2i", 0.2558, 0.4983, 0.2309], ["O", "2i", 0.2555, 0.501, 0.7249], ["O", "2i", 0.3192, 0.1223, 0.3151], ["O", "2i", 0.3711, 0.1094, 0.8532], ["O", "2i", 0.4352, 0.7167, 0.9354], ["O", "2i", 0.4549, 0.7249, 0.4546]], "relaxed_in": "r²SCAN", "starting_structure": "a measured one from the Crystallography Open Database"}, "ground_state": {"method": "r²SCAN", "program": "our DFT code", "energy_above_hull_meV_per_atom": 0, "magnetic_order": "none"}, "notes_on_the_results": {"notes": ["VASP then relaxed the perfect cell and seven of the defect's structures in DD-RSH-CAM, on the same lattice. The perfect cell's atoms moved by up to 0.03 Å, which gained 0.23 eV, and the defect's structures were given the same moves beforehand. The valence-band top is the perfect cell's highest level, moved by r²SCAN's step from its k-point to the true top. The gap of 9.99 eV is DD-RSH-CAM's by our DFT code on r²SCAN's structure, plus the 0.05 eV by which relaxing widened it at the cell's k-point. DD-RSH-CAM's share of exact exchange falls from 100% at short range to 34% at long range, which is the inverse of the crystal's electronic permittivity, and is half way between at 0.3 Å.", "With r²SCAN, VASP also relaxed the states that are stable or nearly so in a larger supercell, of 224 atoms whose images lie 13.2 Å apart, and corrected them likewise. That changed their energies by +0.53 eV at +4, +0.16 eV at +3, +0.07 eV at +2, −0.12 eV at +1, +0.17 eV at 0, +0.17 eV at −1 and +0.20 eV at −2. DD-RSH-CAM wasn't run in that cell, and its energies at those charges are given the same changes. A still larger cell might move a level by up to as much again, either way.", "As the Fermi level rises through the gap, the defect's charge goes from +4 to +2, then 0, then −2. (+4/+2) lies 5.48 eV above the valence-band top and 4.51 eV below the conduction-band bottom. It takes more than one electron at once (negative U), and there the charge +3 lies 0.48 eV higher. (+2/0) lies 6.63 eV above the valence-band top and 3.36 eV below the conduction-band bottom. It takes more than one electron at once (negative U), and there the charge +1 lies 1.01 eV higher. (0/−2) lies 7.92 eV above the valence-band top and 2.07 eV below the conduction-band bottom. It takes more than one electron at once (negative U), and there the charge −1 lies 0.82 eV higher.", "Counting from the valence-band top, the study from r²SCAN's energies, in HSE06's gap of 7.7 eV, has (+4/+2) at 3.87 eV; (+2/0) at 5.10 eV; (0/−2) at 6.24 eV. That puts (+4/+2) 3.83 eV, (+2/0) 2.60 eV and (0/−2) 1.46 eV below HSE06's conduction-band bottom.", "At a charge of +2, it has 4 O at 1.64 to 1.91 Å, and one Al atom has moved 1.4 Å away from it. At a charge of 0, it has 3 O at 1.64 to 1.95 Å. At a charge of +4, it has 4 O at 1.59 to 1.67 Å, and 2 Al atoms have moved 1.4 to 1.6 Å away from it. At a charge of −2, it has 2 O at 1.70 to 2.07 Å.", "The defect's own relaxation in DD-RSH-CAM gained 0.10 eV at +4, 0.09 eV at +3, 0.09 eV at +2, 0.07 eV at +1, 0.11 eV at 0, 0.13 eV at −1 and 0.15 eV at −2.", "The following capture's numbers are only for information, and aren't settled, since one of its two states isn't counted as stable. At a charge of +2 the defect can capture a hole from the valence-band top, which frees 5.00 eV. The atoms then rearrange, by 22.0 amu^½ Å in mass-weighted distance, and give 3.40 eV to phonons, so the emission peaks at 1.60 eV. Of that relaxation, 0.51 eV is the correction for the cell's size, mostly for the ions' polarisation beyond it. The motion and its forces are only those within the cell. An atom moves by 1.5 Å or more, so that distance is too long if a like site lies nearer. By the forces that set off that motion, the phonons' mean energy is 65 meV, and so the Huang–Rhys factor is 52. That makes the band 1.11 eV wide at half its height in the cold, and 1.20 eV at 300 K. The two states' parabolas cross 0.19 eV up, which is the classical barrier to capture without light. Any error in DD-RSH-CAM's gap passes into these energies. This capture is at the level (+3/+2), 5.00 eV above the valence-band top and 4.99 eV below the conduction-band bottom. That isn't among the levels above, since the state at a charge of +3 misses being stable by 0.48 eV where it comes nearest. In that state, with one unpaired electron and 69% of the atoms' spin on one Si, one Al and two O, it has 4 O at 1.61 to 1.79 Å, and 2 Al atoms have moved 1.0 to 1.3 Å away from it.", "At a charge of +2 at least one starting structure didn't settle, or rearranged the whole cell, and is left out."]}, "run_times": {"this_property": ["Our DFT code, r²SCAN DFPT permittivity and Born charges with their ground state (32 atoms, 36 k-points, further k-points of its own for the field's response): 20 s on 16 vCPUs (AMD EPYC).", "Our DFT code, RPA@r²SCAN dielectric matrix at one q-point with its ground state (32 atoms, 2 k-points, 1,225 empty bands, 150 eV screening cutoff): 26 s on 16 vCPUs (AMD EPYC).", "Our DFT code, DD-RSH-CAM single point (32 atoms, 24 k-points): 87 s on 16 vCPUs (AMD EPYC).", "Our DFT code, DD-RSH-CAM's screened stand-in single point with band energies (32 atoms, 24 k-points, bands at 5 k-points): 2.0 min on 16 vCPUs (AMD EPYC).", "Our DFT code, r²SCAN single point (32 atoms, 36 k-points): 6 s on 16 vCPUs (AMD EPYC).", "Our DFT code, HSE06 single point with band energies (32 atoms, 24 k-points, bands at 5 k-points): 2.2 min on 16 vCPUs (AMD EPYC).", "Our DFT code, r²SCAN single point with band energies (32 atoms, 72 k-points, bands at 4 k-points): 13 s on 16 vCPUs (AMD EPYC).", "Our DFT code, r²SCAN DFPT Γ-point phonons, permittivity and Born charges with their ground state (32 atoms, 36 k-points, further k-points of its own for the field's response): 88 s on 16 vCPUs (AMD EPYC).", "pydefect, finite-size charge corrections, 124 runs: 2 to 6 s each on 4 vCPUs, summing to 5.5 min.", "Its runs, timed or not, include those on the perfect crystal, and the semilocal search for the defect's structures."]}}